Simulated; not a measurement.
{"formula": "BaB6", "space_group": "Pm-3m", "property": "plasma frequency and Fermi velocity", "method": {"name": "r²SCAN", "program": "The DFT code and BoltzTraP2 26.3.1", "known_error": "In our tests on 28 metals, its plasma frequencies missed the measured ones by 13% in the median and were mostly too high, most of all in the magnets Fe and FeSn, at 1.7 and 2.6 times the measured."}, "caution": "Some of these results are doubtful; see the notes after them.", "values": {"plasma_frequency_eV": null, "rms_fermi_velocity_1e5_m_per_s": null, "resistivity_times_mean_free_path_1e-16_ohm_m2": null}, "structure": {"cell": {"a": 4.268}, "sites": [["Ba", "1a", 0, 0, 0], ["B", "6f", 0.2058, 0.5, 0.5]], "relaxed_in": "r²SCAN", "starting_structure": "a measured one from the Crystallography Open Database"}, "ground_state": {"method": "r²SCAN", "program": "dft", "energy_above_hull_meV_per_atom": 0, "magnetic_order": "none"}, "notes_on_the_results": {"notes": ["BoltzTraP2 interpolated the bands from 650 irreducible k-points. The sums over the Fermi surface are at 300 K, without spin–orbit coupling. The plasma frequency is Drude's, unscreened. All electrons are taken to have one mean free path λ, which isn't calculated. Correlations that make electrons heavier are left out. The figures below failed a check, so they are only a guide, and aren't given as values.", "The plasma frequency is 0.30 eV in all directions. The root-mean-square velocity is 2.39 × 10⁵ m/s.", "The resistivity times λ is 1400 × 10⁻¹⁶ Ω m² in all directions. A product of over 999 isn't given as a value, since it is only rough, and the k-mesh's noise can make it far too low.", "With under 0.02 states per eV and atom at the Fermi level the sums are unsure, since the k-meshes may miss or misjudge such small pockets of carriers. The valence and conduction bands overlap by next to nothing, if at all, so the number of carriers depends strongly on the temperature.", "The remaining notes are on the crystal's structure and ground state.", "The ground state's bands, in r²SCAN, touch or overlap only slightly, and that functional can close a real gap."]}, "run_times": {"this_property": ["r²SCAN single point with band energies, 6 runs (7 atoms, 250 k-points): from 3 s (bands at 240 k-points) to 9 s (bands at 320 k-points) on 4 vCPUs, summing to 31 s.", "r²SCAN single point with band energies (7 atoms, 250 k-points, bands at 650 k-points): 3 s on 16 vCPUs (AMD EPYC).", "BoltzTraP2, band interpolation and Boltzmann transport, 4 runs (7 atoms, 4 bands): from 4 s (56 irreducible k-points) to 9 s (650 irreducible k-points) on 4 vCPUs, summing to 21 s.", "Together these used 4.3 vCPU-minutes."]}}